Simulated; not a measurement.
{"formula": "K2NaCu2Br6", "space_group": "C2/m", "property": "relaxed structure and formation energy", "method": {"name": "r²SCAN+rVV10", "program": "dft"}, "notes": ["The hull is built from a list of measured and predicted phases of these elements, in the same method. Most of those were relaxed by a learned potential and then loosely by DFT, which in a few left the potential's cell as it was.", "In our tests the cohesive energies of 22 transition metals missed by 0.4 eV per atom on average, and a compound carries its elements' errors in proportion.", "The states at the Fermi level are averaged over about 0.1 eV.", "A label such as Br1 counts that element's sites, in the structure's order.", "The formation energy is relative to bcc K, bcc Na, fcc Cu and solid Br₂.", "Our list of phases has no other structure of this formula, so none was compared.", "r²SCAN binds monovalent Cu in halides too weakly against divalent Cu and the metal, by 0.3 to 0.5 eV for each Cu atom in our tests against measurement. So it makes the real CuCl, CuBr and CuI unstable, and halides with less Cu too stable.", "Without a U, r²SCAN+rVV10 can turn an insulating oxide or halide with moments into a metal.", "r²SCAN+rVV10 can give a metal moments that are too large, or that the real one lacks, and can choose the wrong order."], "caution": "Some of these results are doubtful; see the notes after them.", "structure": {"cell": {"a": 13.227, "b": 7.322, "c": 7.87, "beta": 119.4}, "sites": [["K", "4i", 0.2286, 0, 0.7111], ["Na", "2a", 0, 0, 0], ["Cu", "4i", 0.4505, 0, 0.296], ["Br", "4i", 0.2499, 0, 0.1403], ["Br", "8j", 0.0649, 0.2486, 0.3219]], "relaxed_in": "r²SCAN+rVV10", "before_relaxation": {"source": "a calculated one from the Alexandria database", "space_group": "C2/m", "cell": {"a": 13.339, "b": 7.493, "c": 8.392, "beta": 117.96}, "sites": [["K", "4i", 0.2137, 0, 0.6927], ["Na", "2a", 0, 0, 0], ["Cu", "4i", 0.4502, 0, 0.2489], ["Br", "4i", 0.254, 0, 0.1143], ["Br", "8j", 0.0677, 0.2479, 0.3102]]}}, "values": {"formation_energy_eV_per_atom": -1.17, "energy_above_hull_meV_per_atom": 64, "cohesive_energy_eV_per_atom": 3.0, "band_gap_eV": 0.0, "states_at_fermi_level_per_eV_per_atom": 0.38, "unenhanced_sommerfeld_coefficient_mJ_per_K2_per_mol_of_atoms": 0.9, "density_g_per_cm3": 3.54, "volume_Å3_per_atom": 30.18, "magnetic_order": "ferromagnetic", "kind_of_order_is_decided_in_this_method": false, "net_moment_μB_per_formula_unit": 1.0, "dimensions_of_bonding": 3, "is_polar": false, "nearest_neighbours_Å": {"Cu–Br": 2.31, "Na–Br": 2.89, "K–Br": 3.25}, "neighbours": {"K": "7 Br at 3.25 to 3.81 Å [2 more Br at 4.18 Å]", "Na": "6 Br (4 at 2.89 and 2 at 2.93 Å) [NaBr₆ octahedron, angles 78 to 102°]", "Cu": "3 Br (1 at 2.31 and 2 at 2.33 Å) and 1 Cu at 2.81 Å [CuBr₃, with angles of 105 and 125°]", "Br1": "1 Cu at 2.31 Å, 1 Na at 2.93 Å and 3 K (1 at 3.25 and 2 at 3.81 Å)", "Br2": "1 Cu at 2.33 Å, 1 Na at 2.89 Å and 2 K at 3.30 and 3.41 Å"}, "lowest_mixture_of_other_formulas": [{"formula": "Cu3Br4", "space_group": "P-43m", "share_of_atoms": 0.318, "formation_energy_eV_per_atom": -0.405, "structure_is_from": "OQMD"}, {"formula": "KBr", "space_group": "Fm-3m", "share_of_atoms": 0.273, "formation_energy_eV_per_atom": -1.979, "structure_is_from": "the Materials Project"}, {"formula": "KCuBr3", "space_group": "P2_1/c", "share_of_atoms": 0.227, "formation_energy_eV_per_atom": -1.048, "structure_is_by_analogy": true}, {"formula": "NaBr", "space_group": "Fm-3m", "share_of_atoms": 0.182, "formation_energy_eV_per_atom": -1.8, "structure_is_from": "the Materials Project"}], "energy_above_that_mixture_meV_per_atom": 64}, "notes_on_the_results": {"notes": ["DFT reaches this structure both by itself and after a learned potential has taken the relaxation's first steps. No distortion of lower symmetry was looked for, except any that an order of spins or orbitals brings, so the crystal may be unstable against one.", "Through its 6 Br, Na shares corners with 6 Cu. Through its 3 Br, Cu shares corners with 3 Na. That count leaves out K.", "The magnetic order is undecided, since the lowest states are too close to rank with confidence.", "Its Fermi level lies about 0.3 eV below a gap of about 2.7 eV, with 1 hole between them for every 11 atoms."], "on_the_method": {"known_error": "On compounds with a large volume per atom in our tests, it missed measured formation enthalpies by 0.06 eV per atom and volumes by 1.7% on average. Its competing phases and elements may have used any of our builds. Put on one zero, their energies agreed within 0.13 meV per atom in nine of ten, but about one magnetic run in fifty ended in another state."}}, "run_times": {"relaxation_and_ground_state": ["The learned potential PET-MAD, first guess at the structure, which DFT may not use (11 atoms): 11 s on 4 vCPUs (Intel Xeon).", "r²SCAN+rVV10 single point, 3 runs (11 atoms): from 17 s (3×3×3 k-mesh, spin-polarised) to 18 s (100 k-points, light settings) on 4 vCPUs (Intel Xeon), summing to 53 s.", "r²SCAN+rVV10 single point, 24 runs (spin-polarised): from 5 s (11 atoms, 108 k-points, light settings) to 52 s (44 atoms, 32 k-points, light settings) on 16 vCPUs, summing to 8.4 min.", "r²SCAN+rVV10 relaxation, 3 runs (11 atoms, spin-polarised): from 5 s (48 k-points, 2 steps) to 47 s (120 k-points, 6 steps) on 16 vCPUs, summing to 71 s.", "r²SCAN+rVV10 single point with band energies, 2 runs (11 atoms, 300 k-points, spin-polarised): 62 s (bands at 20 k-points) and 68 s (bands at 220 k-points) on 16 vCPUs (Intel Xeon).", "Together these used 3.2 vCPU-hours."]}}